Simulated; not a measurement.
{"formula": "KBaYB6O12", "space_group": "R3", "property": "band gap", "method": {"name": "HSE06, without phonons or spin–orbit coupling, but for the values that name the coupling", "program": "dft"}, "notes": ["HSE06's band edges were sought on its k-mesh, at points where the ground state's bands lie at or near their edges, and where its own levels pointed to a narrower gap. So a place that symmetry doesn't fix is usually taken from those bands, and is only rough.", "Coordinates of k are in the reciprocal axes of the conventional cell."], "structure": {"cell": {"a": 7.197, "c": 17.538}, "sites": [["K", "3a", 0, 0, -0.0031], ["Ba", "3a", 0, 0, 0.4191], ["Y", "3a", 0, 0, 0.2084], ["B", "9b", 0.0445, 0.2159, 0.7957], ["B", "9b", 0.1689, 0.7205, 0.2936], ["O", "9b", 0.0139, 0.7695, 0.2931], ["O", "9b", 0.0525, 0.2122, 0.6269], ["O", "9b", 0.0799, 0.4149, 0.798], ["O", "9b", 0.1667, 0.7095, 0.4613]], "relaxed_in": "r²SCAN", "starting_structure": "a calculated one from the Materials Project"}, "values": {"band_gap_eV": 7.05, "gap_type": "indirect", "valence_top_at": "near k = (0.56, −0.44, 0.33)", "conduction_bottom_at": "Γ", "least_direct_gap_eV": 7.13, "least_direct_gap_at": "Γ", "band_gap_with_spin_orbit_eV": 7.04}, "ground_state": {"method": "r²SCAN", "program": "dft", "energy_above_hull_meV_per_atom": 17, "band_gap_eV": 5.92, "magnetic_order": "none"}, "notes_on_the_results": {"notes": ["The gap with spin–orbit coupling is HSE06's, less the 0.01 eV that the coupling takes from the gap in r²SCAN on this structure."], "on_the_method": {"known_error": "In our tests on 19 crystals other than halides to which it gave over 6 eV, HSE06 missed the measured gap, mostly an edge of absorption, by 0.65 eV on average, and was usually too narrow."}}, "run_times": {"this_property": ["HSE06 single point with band energies (21 atoms, 3×3×3 k-mesh, bands at 4 k-points): 42 s on 16 vCPUs (Intel Xeon Platinum 8488C).", "r²SCAN+SOC single point with band energies (21 atoms, 50 k-points, with a search for the band edges over many further k-points): 84 s on 16 vCPUs (Intel Xeon).", "Together these used 34 vCPU-minutes.", "Of these, the runs added for a study of the band edges with spin–orbit coupling (methods run: r²SCAN+SOC) used 22 vCPU-minutes.", "A calculation may also rest on runs that weren't added for it."]}}